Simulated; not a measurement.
{"formula": "MgO", "space_group": "Fm-3m", "property": "point defect", "of": {"defect": "S on O's site"}, "method": {"name": "r²SCAN supercell at one k-point, searched from several starting structures in PBEsol, corrected for its size, and set against HSE06's band edges, with the energies of the states that are stable or nearly so from a larger supercell of 160 atoms", "program": "VASP 6.6.1, with our DFT code for the band edges and the permittivity, and pydefect 0.10.1 for the correction", "known_error": "This sort of defect wasn't checked systematically, but donors' levels deeper than 0.1 eV were 0.4 eV from measured ones on average, and anion vacancies' 0.6 eV, and localised holes were up to 0.8 eV too deep; formation energies were 0.5 eV off for Schottky and Frenkel pairs, nearly all in halides, and a like calculation of neutral oxygen vacancies was 0.8 eV off; those tests had no larger supercell."}, "notes": ["O₂ is taken as no richer than at 1000 K and 1 bar, and all else is at 0 K.", "The remaining notes are on the crystal's structure and ground state.", "The gap in r²SCAN is typically 20 to 30% too narrow, by our tests."], "caution": "Some of these results are doubtful; see the notes after them.", "values": {"host_band_gap_eV": 6.54, "stable_charges": [1, 0], "further_charges_may_be_stable": true, "transition_levels": [{"charges": "+1/0", "above_valence_band_eV": 1.17, "below_conduction_band_eV": 5.38, "kind": "hole localised at the defect"}], "formation_energy_with_fermi_level_at_valence_band_top_eV": {"+1": 1.68, "0": 2.85}, "formation_energy_with_fermi_level_in_mid_gap_eV": 2.85, "growth_for_these_energies": {"favours_the_defect": "most", "chemical_potentials_from_elements_at_0_K_eV": {"S": 0.0, "O": -2.59}, "in_equilibrium_with": ["solid MgS from the Materials Project"]}, "unpaired_electrons": {"+1": 1, "0": 0}}, "structure": {"cell": {"a": 4.204}, "sites": [["Mg", "4a", 0, 0, 0], ["O", "4b", 0.5, 0.5, 0.5]], "relaxed_in": "r²SCAN", "starting_structure": "a measured one from the Crystallography Open Database"}, "ground_state": {"method": "r²SCAN", "program": "our DFT code", "energy_above_hull_meV_per_atom": 0, "magnetic_order": "none"}, "notes_on_the_results": {"notes": ["Charges from +4 to −2 were calculated, in a supercell of 78 atoms whose images lie 9.9 Å apart. There, at one mean-value k-point, away from Γ, VASP relaxed 21 defect structures with PBEsol, and then, with r²SCAN, the best at each charge that the defect held. A relaxation stops, often at its first step in the second functional, once it is predicted to gain under 4 meV more in the first or 8 meV in the second, and that gain is counted. One that runs out of steps may have up to 50 meV left. The size correction (after Kumagai and Oba) uses a static permittivity of 9.8.", "Aligned by the mean electrostatic potential, HSE06's valence-band top lies 0.84 eV below r²SCAN's, and its conduction-band bottom 0.04 eV above r²SCAN's, whose gap is 5.66 eV with the supercell's settings. Unless it is said below, a deep level stays put while those edges move, so its depth changes by that edge's shift.", "With r²SCAN, VASP also relaxed the states that are stable or nearly so in a larger supercell, of 160 atoms whose images lie 12.6 Å apart, and corrected them likewise. That changed their energies by −0.02 eV at +1, −0.05 eV at +1 with the hole trapped and −0.04 eV at 0. The results include those changes, while the structures, the relaxation that follows a capture and any other state's energy are the first cell's. Counting from the valence-band top, the first cell alone gave (+1/0) at 1.15 eV.", "At the level (+1/0) the hole is localised on a single S (one with 6 Mg neighbours). Its energy is taken from the orbital that it empties, in the distorted cell with that orbital filled, since r²SCAN would spread it out, and moves with the valence-band top from r²SCAN to HSE06.", "At a charge of 0, it has 6 Mg at 2.28 Å, where O had 6 Mg at 2.10 Å. At a charge of +1 the defect has the localised hole. 48% of its orbital is on one S, with 31% in all on four O nearby. The S's 6 bonds to Mg, of 2.28 Å, lengthen by 0.04 Å.", "The following capture's numbers are only for information, and aren't settled, since the carrier is loosely trapped, and in GaN such a one's emission came out 0.8 eV too low. At a charge of +1 the defect can capture an electron from the conduction-band bottom, which frees 5.38 eV. The atoms then move, by 1.0 amu^½ Å in mass-weighted distance, and give 0.93 eV to phonons, so the emission peaks at 4.44 eV. Of that relaxation, 0.48 eV is the correction for the cell's size, mostly for the ions' polarisation beyond it. The motion and its forces are only those within the cell. By the forces that set off that motion, the phonons' mean energy is 72 meV, and so the Huang–Rhys factor is 13. That makes the band 0.61 eV wide at half its height in the cold, and 0.65 eV at 300 K. The two states' parabolas cross 5.3 eV up, which is the classical barrier to capture without light. Any error in HSE06's gap passes into these energies.", "These further numbers aren't settled. A state at a charge of +2 isn't counted, since this method can't put a further, loosely held hole on the same footing as the trapped first one. If it is counted, then by r²SCAN's own states, at +4, +3, +2, +1 and 0, without the trapped one, (+2/+1) lies 0.46 eV above the valence-band top.", "By this method a hole also traps itself in the perfect crystal, by 0.33 eV, so no more than the rest of its depth binds it to the defect.", "In GaN, two holes that spread as far over their neighbours as this one still came out about 0.2 eV too deep in the larger supercell. An electron that might trap itself beside it wasn't sought. Only the nearest neighbours are listed, so longer bonds may be left out. HSE06 often makes so wide a gap too narrow, by a few tenths of an eV or, in the widest, by over 2 eV, so levels may lie further from one edge or both than is given, and one just inside the true gap may be missed. The edges' error also passes into the formation energies of charged states, and of those with a shallow or localised carrier.", "The remaining notes are on the crystal's structure and ground state.", "Learned potentials relaxed some other structures of this formula and put them higher, and DFT didn't calculate them, so one may still be lower."]}, "run_times": {"this_property": ["Our DFT code, r²SCAN single point (2 atoms, 8×8×8 k-mesh): 4 s on 4 vCPUs (Intel Xeon).", "Our DFT code, HSE06 single point (2 atoms, 7×7×7 k-mesh): 2 s on 16 vCPUs (Intel Xeon).", "Our DFT code, r²SCAN single point with band energies (2 atoms, 10×10×10 k-mesh, bands at 4 k-points): 6 s on 4 vCPUs (Intel Xeon).", "Our DFT code, r²SCAN DFPT Γ-point phonons, permittivity and Born charges with their ground state (2 atoms, 8×8×8 k-mesh, 8×8×8 k-mesh for the density and further k-points of its own for the field's response): 7 s on 4 vCPUs (Intel Xeon).", "pydefect, finite-size charge corrections, 31 runs: 2 to 5 s each on 4 vCPUs (AMD EPYC), summing to 83 s.", "Its runs, timed or not, include those on the perfect crystal, and any on an element, but not those behind its hull of competing phases."]}}